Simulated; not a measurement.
{"material": "amorphous SiO₂/largely crystalline HfO₂ with an oxide layer of 75% Y and 25% Mg", "family": "dipole layers between amorphous silica and largely crystalline hafnia", "design": {"dopant": "Mg", "codopant": "Y", "share": 75}, "added_cations_1e14_per_cm2": {"Mg": 1.81, "Y": 5.44}, "method": "Learned potentials made this structure. NEP89 quenched the two films, and PET-MAD relaxed them, and then, with every mass set to 25 u, melted the middle of the stack at 5000 K, held it at 3200 K for 4.5 ps, cooled it to 1400 K in 9 ps and then to 100 K, and relaxed it. r²SCAN at 500 eV (PAW, Γ point, dipole correction) then relaxed it for up to 12 steps, towards 0.12 eV/Å. Atoms tagged 0 stayed where the potentials put them, and those tagged 2 moved as one body. The undoped stacks' and crystalline oxides' values were calculated beforehand in the DFT code, with the same PAW files. A threshold shift is the vacuum step of a blank, which is the same stack with a layer of HfO₂, less this stack's.", "check_against_measurements": "This method missed its check: for six elements, differences between mean shifts were 0.32 V off, where 0.25 was allowed and predicting no change gives 0.44. That supports a large change's direction, and not its size. The other quantities are unchecked. Measured with Y alone, in other stacks: −0.14 V for 0.1 nm of its oxide, and −0.22 V for 0.7 nm (Zheng et al., IEEE Transactions on Electron Devices, 2022).", "limits": "There is no silicon channel, gate metal or fixed charge, and the layer was put at the interface by hand. The potentials have no explicit long-range electrostatics. PET-MAD's energies favour large dipoles more than r²SCAN's do, so it probably exaggerates differences between layers. The slab's free faces can set its gap. The melt's height is fixed by an assumed volume for each oxide, which the added thickness mostly repeats.", "note": "This is one small glass. Its step scatters from glass to glass by 0.6 to 1.2 V, depending on the layer, so only the mean of many is a prediction. A state's shares are as the DFT code divides it among the atoms, and another division would give other shares.", "zero_of_the_shifts": "The blank only adds HfO₂ to HfO₂, which should shift nothing, yet its vacuum step lies 0.26 ± 0.05 V from that of the stack with no layer, for an unknown cause. So the zero of these shifts is unsure by about that much, and those from the blank were mostly more negative than the measured ones.", "threshold_shift_of_all_cells_V": {"mean": -0.417, "standard_error": 0.074, "cells": 127, "mean_from_the_stack_with_no_layer": -0.151}, "r2SCAN": {"vacuum_step_hafnia_less_silica_eV": -2.57, "slab_gap_eV": 3.413, "highest_filled_state_shares": {"O": 0.95, "Si": 0.03, "Hf": 0.0, "Y": 0.0, "Mg": 0.01}, "lowest_empty_state_shares": {"O": 0.4, "Si": 0.0, "Hf": 0.6, "Y": 0.0, "Mg": 0.0}, "threshold_shift_V": 1.201, "largest_force_left_eV_per_angstrom": 0.04, "dopants": {"Mg": {"effective_coordination_number": 4.06, "oxygen_bond_angstrom": 1.996, "share_of_its_oxygens_on_Si": 0.89, "share_of_its_oxygens_on_Hf": 0.44}, "Y": {"effective_coordination_number": 6.01, "oxygen_bond_angstrom": 2.272, "share_of_its_oxygens_on_Si": 0.29, "share_of_its_oxygens_on_Hf": 0.79}}, "Si_O_Si_bridges": 40, "oxygens_on_one_Si": 16, "O_O_bonds": 0}, "structure_from_the_learned_potentials": {"cell_angstrom": [10.5, 10.5, 29.0], "elements": "O O Si O O O O Si Si O O Si O O O Si O O Si Si Si O O Si O O O Si O O Si Si O O O O O Si Si O O O Si Si O O Si O O Si O O O O O O O O O Si O Si Si O O O O Si Si O O Si Hf O O O Hf Hf O O O Hf O Hf O Hf Hf O O Hf Hf O O O O Hf O O O O Hf Hf O Hf Hf O O O O O O O O O Hf Hf Hf Hf O O O O O Hf O O Hf O O O O Hf O O O Hf Hf O O O Hf O O O Y O O O O O O Y O Y Y O Mg O O Y Mg O Y", "tags": "1000101110101100011011011111001100111011010100010001010111100101000010001122121211112122222221222112121221121122111212221221111111121222112212211111111111111111111", "positions_angstrom": [[9.871, 2.139, 11.143], [0.514, 7.755, 8.076], [7.578, 5.099, 6.115], [5.448, 2.96, 7.469], [3.462, 6.654, 13.817], [6.96, 9.418, 5.898], [9.756, 2.925, 15.537], [9.388, 5.854, 11.286], [2.873, 0.376, 9.674], [1.35, 4.02, 5.531], [4.416, 4.201, 14.048], [0.034, 3.964, 6.515], [1.581, 1.103, 10.329], [5.847, 0.239, 12.69], [3.249, 5.728, 5.761], [6.077, 6.374, 8.369], [7.47, 6.648, 5.541], [9.869, 6.297, 9.791], [0.96, 2.361, 11.145], [3.808, 7.034, 6.525], [8.408, 2.848, 11.281], [8.654, 4.425, 11.088], [5.039, 7.69, 5.696], [1.149, 9.052, 14.634], [8.286, 5.456, 15.992], [7.675, 10.223, 10.604], [7.6, 2.249, 9.956], [6.533, 6.839, 11.467], [6.71, 7.757, 7.802], [0.316, 5.029, 7.706], [7.866, 0.771, 9.351], [4.206, 5.446, 13.022], [4.504, 6.445, 7.899], [2.979, 3.756, 7.602], [2.075, 9.353, 15.951], [3.645, 10.186, 10.917], [0.073, 5.983, 12.324], [4.164, 3.02, 8.426], [9.368, 4.219, 16.351], [10.41, 10.218, 14.586], [4.05, 3.232, 5.278], [2.036, 5.988, 9.448], [5.555, 2.891, 5.863], [8.672, 9.961, 14.664], [9.461, 0.794, 8.709], [3.743, 1.508, 8.834], [9.966, 0.881, 7.179], [6.121, 8.404, 11.79], [0.534, 10.145, 6.867], [2.902, 4.169, 6.011], [2.411, 9.718, 8.606], [6.139, 6.368, 9.968], [6.595, 4.036, 5.351], [7.684, 2.508, 12.64], [0.008, 2.388, 6.903], [8.189, 9.624, 13.146], [8.117, 6.818, 11.712], [1.491, 3.683, 10.358], [5.666, 5.907, 12.475], [0.559, 6.25, 8.717], [9.084, 4.483, 5.949], [7.0, 9.787, 12.019], [1.488, 8.949, 7.521], [4.098, 4.014, 9.741], [8.576, 0.774, 6.369], [6.12, 1.372, 5.688], [6.996, 5.216, 7.65], [7.029, 0.372, 6.624], [2.707, 4.738, 10.279], [2.605, 8.134, 6.635], [6.599, 0.377, 8.248], [6.583, 7.89, 6.177], [2.074, 2.061, 18.245], [3.154, 9.058, 20.078], [6.597, 5.538, 23.714], [1.678, 0.29, 21.908], [4.59, 3.74, 19.664], [2.789, 9.037, 22.19], [5.644, 8.949, 19.673], [9.455, 3.788, 21.709], [0.726, 3.437, 18.623], [3.883, 9.86, 12.882], [3.214, 5.413, 16.24], [9.589, 3.93, 19.636], [4.155, 2.04, 23.678], [4.202, 3.72, 15.992], [0.202, 0.286, 23.295], [4.208, 0.29, 21.714], [9.403, 2.039, 23.669], [2.792, 2.039, 22.199], [8.039, 5.537, 22.186], [9.402, 5.542, 23.665], [6.598, 9.033, 23.714], [5.648, 2.038, 19.307], [1.346, 2.038, 23.722], [5.454, 0.284, 23.299], [4.205, 3.787, 21.715], [0.233, 9.022, 19.88], [0.596, 0.686, 18.431], [6.924, 3.785, 21.907], [4.372, 7.255, 19.573], [5.452, 7.284, 23.292], [3.159, 7.44, 17.994], [5.453, 3.786, 23.3], [8.041, 2.037, 22.192], [0.256, 5.657, 19.748], [3.131, 5.571, 20.051], [1.675, 3.788, 21.908], [1.967, 8.876, 13.244], [3.263, 0.337, 18.049], [9.452, 7.286, 21.703], [6.925, 0.286, 21.904], [8.355, 7.264, 17.988], [8.211, 8.984, 20.005], [9.629, 7.059, 16.223], [0.2, 3.787, 23.297], [7.039, 8.965, 18.206], [2.789, 5.539, 22.192], [1.345, 5.54, 23.716], [9.457, 0.291, 21.707], [8.553, 3.796, 17.787], [4.203, 7.285, 21.708], [6.598, 2.034, 23.718], [4.586, 0.25, 19.559], [8.716, 2.067, 20.037], [3.094, 2.008, 20.065], [9.516, 0.198, 19.586], [0.151, 5.196, 16.562], [0.366, 7.49, 17.764], [5.888, 4.115, 17.166], [8.301, 0.083, 18.004], [0.2, 7.287, 23.289], [8.192, 5.478, 19.897], [1.672, 7.288, 21.897], [4.155, 9.035, 23.664], [8.039, 9.036, 22.184], [7.017, 5.56, 18.004], [8.538, 8.693, 15.679], [6.923, 7.287, 21.897], [1.347, 9.034, 23.714], [9.699, 7.327, 19.601], [9.404, 9.038, 23.66], [4.153, 5.54, 23.67], [5.462, 2.003, 15.584], [1.836, 5.493, 18.086], [4.643, 9.128, 14.71], [1.374, 2.528, 12.688], [5.742, 10.416, 17.57], [3.405, 3.685, 18.102], [7.857, 0.738, 15.212], [3.131, 5.268, 11.779], [1.01, 1.86, 14.548], [3.081, 0.745, 13.948], [4.051, 7.374, 15.874], [1.742, 9.173, 18.312], [5.845, 7.251, 17.521], [1.588, 6.8, 13.062], [0.495, 7.567, 14.815], [2.566, 2.276, 16.187], [7.041, 1.763, 17.177], [6.596, 1.666, 13.882], [5.624, 5.504, 19.507], [4.044, 0.327, 15.91]]}, "structure_after_r2SCAN": {"cell_angstrom": [10.5, 10.5, 29.0], "elements": "O O Si O O O O Si Si O O Si O O O Si O O Si Si Si O O Si O O O Si O O Si Si O O O O O Si Si O O O Si Si O O Si O O Si O O O O O O O O O Si O Si Si O O O O Si Si O O Si Hf O O O Hf Hf O O O Hf O Hf O Hf Hf O O Hf Hf O O O O Hf O O O O Hf Hf O Hf Hf O O O O O O O O O Hf Hf Hf Hf O O O O O Hf O O Hf O O O O Hf O O O Hf Hf O O O Hf O O O Y O O O O O O Y O Y Y O Mg O O Y Mg O Y", "tags": "1000101110101100011011011111001100111011010100010001010111100101000010001122121211112122222221222112121221121122111212221221111111121222112212211111111111111111111", "positions_angstrom": [[9.979, 2.075, 11.198], [0.514, 7.755, 8.076], [7.578, 5.099, 6.115], [5.448, 2.96, 7.469], [3.545, 6.473, 13.718], [6.96, 9.418, 5.898], [10.043, 2.699, 15.258], [9.432, 5.744, 11.238], [2.946, 0.336, 9.643], [1.35, 4.02, 5.531], [4.481, 3.948, 13.789], [0.034, 3.964, 6.515], [1.69, 1.0, 10.42], [6.06, 0.129, 12.553], [3.249, 5.728, 5.761], [6.077, 6.374, 8.369], [7.47, 6.648, 5.541], [9.898, 6.359, 9.81], [1.064, 2.326, 11.102], [3.808, 7.034, 6.525], [8.514, 2.805, 11.258], [8.752, 4.338, 10.841], [5.039, 7.69, 5.696], [1.38, 8.889, 14.344], [8.561, 5.23, 15.659], [7.792, 10.027, 10.482], [7.624, 2.108, 10.052], [6.587, 6.706, 11.444], [6.71, 7.757, 7.802], [0.316, 5.029, 7.706], [7.889, 0.692, 9.33], [4.239, 5.269, 12.89], [4.504, 6.445, 7.899], [2.979, 3.756, 7.602], [2.29, 9.237, 15.649], [3.862, 10.082, 10.728], [0.114, 5.766, 12.285], [4.164, 3.02, 8.426], [9.656, 4.012, 16.028], [10.611, 10.024, 14.31], [4.05, 3.232, 5.278], [2.04, 5.982, 9.422], [5.555, 2.891, 5.863], [8.9, 9.77, 14.463], [9.461, 0.794, 8.709], [3.743, 1.508, 8.834], [9.966, 0.881, 7.179], [6.178, 8.28, 11.745], [0.534, 10.145, 6.867], [2.902, 4.169, 6.011], [2.411, 9.718, 8.606], [6.172, 6.291, 9.954], [6.595, 4.036, 5.351], [7.838, 2.656, 12.669], [0.008, 2.388, 6.903], [8.37, 9.383, 12.975], [8.152, 6.65, 11.752], [1.511, 3.603, 10.198], [5.703, 5.771, 12.415], [0.559, 6.25, 8.717], [9.084, 4.483, 5.949], [7.152, 9.615, 11.904], [1.488, 8.949, 7.521], [4.129, 4.014, 9.73], [8.576, 0.774, 6.369], [6.12, 1.372, 5.688], [6.996, 5.216, 7.65], [7.029, 0.372, 6.624], [2.697, 4.695, 10.182], [2.605, 8.134, 6.635], [6.599, 0.377, 8.248], [6.583, 7.89, 6.177], [2.428, 1.83, 17.96], [3.566, 8.846, 19.738], [7.051, 5.318, 23.366], [2.132, 0.07, 21.56], [4.992, 3.529, 19.293], [3.243, 8.816, 21.842], [6.06, 8.724, 19.333], [9.909, 3.568, 21.362], [1.08, 3.219, 18.284], [4.11, 9.639, 12.632], [3.565, 5.208, 16.019], [9.969, 3.714, 19.297], [4.609, 1.82, 23.33], [4.468, 3.482, 15.744], [0.657, 0.066, 22.947], [4.662, 0.07, 21.366], [9.858, 1.819, 23.322], [3.246, 1.819, 21.851], [8.493, 5.317, 21.838], [9.856, 5.322, 23.318], [7.053, 8.812, 23.367], [6.035, 1.798, 18.98], [1.8, 1.818, 23.374], [5.908, 0.064, 22.951], [4.66, 3.566, 21.367], [0.622, 8.806, 19.556], [0.948, 0.467, 18.1], [7.379, 3.565, 21.559], [4.779, 7.046, 19.219], [5.906, 7.064, 22.944], [3.514, 7.251, 17.674], [5.907, 3.566, 22.952], [8.495, 1.816, 21.844], [0.636, 5.442, 19.426], [3.538, 5.353, 19.701], [2.13, 3.568, 21.561], [2.183, 8.699, 12.948], [3.611, 0.114, 17.731], [9.907, 7.066, 21.355], [7.379, 0.066, 21.557], [8.696, 7.012, 17.683], [8.612, 8.762, 19.65], [9.906, 6.837, 15.919], [0.654, 3.567, 22.95], [7.438, 8.761, 17.832], [3.243, 5.319, 21.844], [1.799, 5.32, 23.368], [9.911, 0.071, 21.359], [8.873, 3.6, 17.484], [4.657, 7.065, 21.36], [7.052, 1.814, 23.37], [4.976, -0.002, 19.206], [9.11, 1.851, 19.712], [3.497, 1.789, 19.739], [9.889, -0.019, 19.246], [0.428, 4.997, 16.274], [0.697, 7.286, 17.423], [6.175, 3.873, 16.995], [8.638, -0.092, 17.702], [0.654, 7.067, 22.942], [8.593, 5.263, 19.59], [2.126, 7.068, 21.55], [4.61, 8.815, 23.317], [8.493, 8.816, 21.836], [7.372, 5.325, 17.74], [8.742, 8.527, 15.524], [7.377, 7.066, 21.549], [1.801, 8.814, 23.367], [10.086, 7.113, 19.256], [9.858, 8.818, 23.312], [4.608, 5.32, 23.322], [5.724, 1.824, 15.365], [2.184, 5.279, 17.773], [4.895, 8.901, 14.456], [1.61, 2.6, 12.585], [6.076, 10.176, 17.243], [3.726, 3.455, 17.803], [8.108, 0.564, 14.98], [3.091, 5.223, 11.696], [1.284, 1.654, 14.32], [3.321, 0.543, 13.68], [4.438, 7.139, 15.624], [2.093, 8.955, 17.973], [6.183, 7.005, 17.253], [1.722, 6.595, 12.811], [0.696, 7.423, 14.518], [2.861, 2.067, 15.918], [7.345, 1.578, 16.926], [6.822, 1.533, 13.703], [6.03, 5.298, 19.262], [4.335, 0.118, 15.607]]}, "run_times": ["melt and quench of 2 cells with the learned potential PET-MAD, 64 runs (163 atoms): 2,088 to 6,359 s each on 4 vCPUs (AMD EPYC, Intel Xeon).", "r²SCAN relaxation, 127 runs (163 atoms): 118 to 863 s each on 16 vCPUs (AMD EPYC, Intel Xeon).", "HSE06 single point, 4 runs (163 atoms): 732 to 803 s each on 16 vCPUs (AMD EPYC, Intel Xeon)."]}